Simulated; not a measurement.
{"formula": "Be2Si2As3P", "space_group": "C2", "property": "point defect", "of": {"defect": "As vacancy", "site": ["As", "4c", 0.25, 0.2577, 0.7682]}, "method": {"name": "HSE06 supercell at one k-point, with the atoms held where r²SCAN left them after a search in PBEsol, and corrected for its size", "program": "VASP 6.6.1, with our DFT code for the band gap and the permittivities, and pydefect 0.10.1 for the correction", "known_error": "Seven anion vacancies' levels were 0.5 eV from measured ones on average."}, "notes": ["The remaining notes are on the crystal's structure and ground state.", "The gap in r²SCAN is typically 20 to 30% too narrow, by our tests."], "structure": {"cell": {"a": 11.766, "b": 5.283, "c": 5.275, "beta": 116.52}, "sites": [["Be", "4c", 0.1219, 0, 0.8638], ["Si", "4c", 0.1232, 0.5138, 0.379], ["As", "2a", 0, 0.2419, 0], ["As", "4c", 0.25, 0.2577, 0.7682], ["P", "2b", 0, 0.7697, 0.5]], "relaxed_in": "r²SCAN", "starting_structure": "a calculated one from the Open Quantum Materials Database"}, "values": {"host_band_gap_eV": 1.6, "stable_charges": [1, 0, -1], "transition_levels": [{"charges": "+1/0", "above_valence_band_eV": 0.78, "below_conduction_band_eV": 0.82}, {"charges": "0/-1", "above_valence_band_eV": 1.33, "below_conduction_band_eV": 0.27}]}, "ground_state": {"method": "r²SCAN", "program": "our DFT code", "energy_above_hull_meV_per_atom": 4, "magnetic_order": "none"}, "notes_on_the_results": {"notes": ["Charges from +3 to −1 were calculated, in a supercell of 48 atoms whose images lie 9.9 Å apart. There, at one mean-value k-point, away from Γ, VASP relaxed 13 defect structures with PBEsol, and then, with r²SCAN, the best at each charge that the defect held. A relaxation stops, often at its first step in the second functional, once it is predicted to gain under 4 meV more in the first or 8 meV in the second, and that gain is counted. One that runs out of steps may have up to 50 meV left. The size correction (after Kumagai and Oba) uses a static permittivity of 10.3 to 10.7 by axis. Of two sites it is on the one that is lowest at a charge of +3, by 0.05 eV in PBEsol. Its other charges were started only there, and on another site its levels may differ.", "VASP then ran HSE06 on three of the defect's structures and on the perfect cell, with the atoms held. Those are the states that were stable in r²SCAN or might become so, and the hybrid hasn't tested any other charge. The valence-band top is the perfect cell's highest level, moved by r²SCAN's step from its k-point to the true top, and the gap of 1.6 eV is HSE06's by our DFT code.", "As the Fermi level rises through the gap, the defect's charge goes from +1 to 0, then −1. (+1/0) lies 0.78 eV above the valence-band top and 0.82 eV below the conduction-band bottom. (0/−1) lies 1.33 eV above the valence-band top and 0.27 eV below the conduction-band bottom.", "Counting from the valence-band top, the study from r²SCAN's energies, in the same gap, has (+1/0) at 0.78 eV; (0/−1) at 1.38 eV.", "At a charge of +1, its 2 nearest Be (at first 2.25 Å away) move about 0.3 Å outwards, and its 2 nearest Si (at first 2.35 Å away) move about 0.25 Å inwards. At a charge of 0, with one unpaired electron and 52% of the atoms' spin on two Si, its 2 nearest Be (at first 2.25 Å away) move about 0.2 Å outwards, and its 2 nearest Si (at first 2.35 Å away) move about 0.25 Å inwards. At a charge of −1, its 2 nearest Be (at first 2.25 Å away) move by up to 0.2 Å outwards and 0.4 Å inwards, and its 2 nearest Si (at first 2.35 Å away) move about 0.35 Å inwards."]}, "run_times": {"this_property": ["Our DFT code, r²SCAN single point (8 atoms, 60 k-points): 9 s on 4 vCPUs (AMD EPYC).", "Our DFT code, HSE06 single point with band energies, 2 runs (8 atoms, 5×5×5 k-mesh, bands at 1 k-point): 63 to 67 s each on 16 vCPUs (AMD EPYC).", "Our DFT code, r²SCAN single point with band energies (8 atoms, 128 k-points, bands at 4 k-points): 13 s on 4 vCPUs (AMD EPYC).", "Our DFT code, r²SCAN DFPT Γ-point phonons, permittivity and Born charges with their ground state (8 atoms, 147 k-points, 9×9×9 k-mesh for the density and further k-points of its own for the field's response): 96 s on 16 vCPUs (AMD EPYC).", "pydefect, finite-size charge corrections, 14 runs: 2 to 3 s each on 4 vCPUs (AMD EPYC), summing to 31 s.", "Its runs, timed or not, include those on the perfect crystal, and the semilocal search for the defect's structures."]}}